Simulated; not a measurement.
{"formula": "CsCeTe2", "space_group": "R-3m", "property": "band gap", "method": {"name": "HSE06, without phonons or spin–orbit coupling", "program": "dft", "known_error": "We have no test on such magnets, and in our tests on 44 magnetic insulators of 3d metals HSE06 missed the measured gap by 0.7 eV on average."}, "notes": ["Whether the gap is direct is judged in the zone of the magnetic cell, which is twice as large as the crystal's primitive cell and folds its bands.", "Spin–orbit coupling, which is left out, splits a partly filled f shell, and may change this gap markedly.", "The remaining notes are on the crystal's structure and ground state.", "Two compounds that might be among its lowest competing phases, Cs₃Ce₁₁Te₁₈ (structure by analogy, space group C2/m, with 32 atoms in its primitive cell) and CsCe₃Te₅ (structure by analogy, space group Pnma, with 36 atoms in its primitive cell), went uncalculated, so the energy above the hull may be too low.", "r²SCAN leaves the 4f electron of trivalent Ce at the Fermi level, which can make an insulator a metal. A partly filled 4f shell has several states in r²SCAN, and a calculation can end in one that is up to 0.1 eV per atom above the lowest.", "r²SCAN+rVV10 can choose the wrong magnetic order, or give one to a crystal that really has none."], "caution": "Some of these results are doubtful; see the notes after them.", "structure": {"cell": {"a": 4.689, "c": 26.539}, "sites": [["Cs", "3a", 0, 0, 0], ["Ce", "3b", 0, 0, 0.5], ["Te", "6c", 0, 0, 0.2323]], "relaxed_in": "r²SCAN+rVV10", "starting_structure": "a calculated one from the Alexandria database"}, "values": {"band_gap_eV": 2.23, "gap_type": "indirect", "least_direct_gap_eV": 2.34, "band_gap_with_spin_orbit_eV": null}, "ground_state": {"method": "r²SCAN+rVV10", "program": "dft", "energy_above_hull_meV_per_atom": 0, "band_gap_eV": 1.01, "band_gap_with_spin_orbit_eV": 0.93, "magnetic_order": "antiferromagnetic"}, "notes_on_the_results": {"notes": ["HSE06's result is from a start with the d or f orbitals filled another way.", "From the usual start a spin shrank or turned over, and the run ended within 1 meV per atom of it, with no atom moved.", "HSE06 with spin–orbit coupling isn't set up here for magnets. The change that the coupling makes in r²SCAN+rVV10 would leave a gap of 2.15 eV, but what it does to this partly filled shell there needn't hold in HSE06."]}, "run_times": {"this_property": ["HSE06 single point with band energies, 2 runs (8 atoms, 25 k-points, bands at 5 k-points, spin-polarised): 4.7 to 5.9 min each on 16 vCPUs (Intel Xeon).", "PBEsol+U single point, 2 runs (8 atoms, 9 k-points, spin-polarised): 11 to 98 s each on 4 vCPUs (Intel Xeon).", "PBEsol+U search for the lowest filling of the orbitals (8 atoms, 9 k-points, spin-polarised, light settings): 63 s on 4 vCPUs (Intel Xeon).", "Together these used 3.0 vCPU-hours."]}}